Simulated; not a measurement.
{"step": "H in the O vacancy → the vacancy + H on a nearby anion, in a cell of charge +1", "site": "a vacancy of O", "place": "0.5 Å into the amorphous InGaZnO₄ from interface 1, amorphous InGaZnO₄ under amorphous SiO₂", "stack": "amorphous SiO₂ on amorphous InGaZnO₄ (model 2)", "series": ["the reactions of one O vacancy (at O186, a vacancy of O) in a stack of amorphous SiO₂ on amorphous InGaZnO₄ (model 2), by the reagent", "the step H in the O vacancy → the vacancy + H on a nearby anion, in a cell of charge +1, at the O vacancy of amorphous SiO₂ in a stack of amorphous SiO₂ on amorphous InGaZnO₄ (model 2), by its depth at interface 1, amorphous InGaZnO₄ under amorphous SiO₂"], "model": "The clean cell has 245 atoms and is 11.0 × 11.0 Å in the plane. It repeats 14 Å of amorphous InGaZnO₄ and 13 Å of amorphous SiO₂, with no vacuum. The periodic stack has 14 Å of amorphous InGaZnO₄ and 13 Å of amorphous SiO₂, with two abrupt interfaces and no hydrogen. Both glasses were melted and quenched together, with walls to keep their cations from mixing, on the learned potential NEP89, and then annealed on the learned potential PET-MAD, while a restraint kept the layers from polarising along the normal. This one was chosen from 8 that r²SCAN relaxed, by their energies, gaps, built-in fields and odd coordinations. r²SCAN aged it by keeping whichever of 280 local disturbances lowered it, and relaxed its atoms and its period at a fixed area. It is one model of many possible local structures.", "method": "Plane-wave PAW DFT in our DFT code, with waves that fade out about a cutoff of 510 eV and end at 561, the one k-point (¼, ¼, ¼) and 0.01 eV of Gaussian smearing. A model of springs sketched routes for this step, with its possible partners and the sides from which they meet. A learned potential followed those, and proposed 2 routes. The meta-GGA r²SCAN took a single point at each one's top, and relaxed the ends of each, with all atoms free in a fixed lattice. It ran a climbing-image nudged elastic band of five inner images on 1 of them. That path dipped under an end, so it was run again from the dip. The screened hybrid HSE06 then relaxed that route's ends and band again. The values in the double range-separated hybrid HISS are single points on HSE06's structures. A charge's periodic images are removed by this study's own solution of Komsa and Pasquarello's model for layered dielectrics. A band edge is the bulk's in the same functional, lined up by the potential in its layer. Every functional's start, top and end were solved with a search for lower electronic states. This is one step at one site of one model, and another mechanism can be lower. The energies have no vibrations, tunnelling or temperature.", "known_errors": "Against 10 measured activation energies of H₂'s reaction with dangling bonds and of the H's loss, with zero-point terms, HSE06 was 0.35 eV off on average (16% of their size). That missed our marks, but beat predicting no change between like cases. The others' mean misses were: HISS 0.36 eV (17%), r²SCAN 0.39 eV (18%). At the Si and Ge of a channel, its barriers counted from H₂ in the gas were on average 0.33 eV too low (21%), and its energies to free an H atom 0.48 eV too high (18%). Some of the measured barriers count from H₂ dissolved in the oxide, which could move that first error by 0.1 eV (6%) either way. Those are all in Si, SiGe, SiC or SiO₂, and no other material's, passivant's or step's energy was checked. In 162 cases drawn at random, a wider search from another seed found a top over 0.1 eV lower in r²SCAN for 11, by up to 1.05 eV (65% of its barrier). In 124 cases, VASP's r²SCAN barrier on the same structures differed by 0.01 eV on average (0.9%).", "notes": ["The two paths differ in whether Zn48–O63 changes, so some of the functionals' spread may come from that."], "conventions": "The reaction energy is the end's less the start's. Each is this route's own local minimum, with the reactants or the products side by side, and their lowest form can lie well under it. Atoms keep their numbers in the clean stack, but for added ones and the site's own H, which follow those, and z runs across the layers. Each near atom is given in one periodic image, so a bond may cross the cell's edge. An IAO charge is an atom's charge in our DFT code's intrinsic atomic orbitals. This thin cell's gap is wider than the bulk's, so it can hold a carrier on atoms that it would leave in a thick layer.", "bonds_in_HSE06": {"broken": ["Zn44–O126", "Zn48–O63", "Si157–H246"], "formed": ["Zn44–Si157", "Zn48–O126", "O76–H246"]}, "barrier_eV": {"HSE06": 2.17, "HISS": 2.45, "r²SCAN": 2.17}, "reverse_barrier_eV": {"HSE06": 1.57, "HISS": 1.67, "r²SCAN": 1.53}, "reaction_energy_eV": {"HSE06": 0.6, "HISS": 0.78, "r²SCAN": 0.64}, "agreement_of_the_functionals": {"spread_of_the_barrier": "0.28 eV, or 13% of HSE06's barrier", "all_give_the_reaction_energy_one_sign": true}, "paths": {"HSE06": {"distance_along_it_angstrom": [0.0, 1.16, 2.16, 3.47, 4.83, 6.0, 7.36], "uncorrected_energy_eV": [0.0, 0.16, 0.29, 2.11, 1.39, 0.82, 0.51], "lengths_angstrom": {"Zn44–O126": [2.05, 3.11, 3.39, 3.92, 4.21, 4.23, 4.16], "Zn44–Si157": [4.29, 3.79, 3.58, 2.99, 2.55, 2.54, 2.52], "Zn48–O63": [2.3, 2.83, 2.83, 2.8, 2.81, 2.79, 2.79], "Zn48–O126": [2.95, 2.07, 2.04, 2.02, 2.01, 2.01, 2.02], "O76–H246": [2.94, 3.01, 3.07, 2.83, 1.93, 0.98, 0.97], "Si157–H246": [1.48, 1.5, 1.51, 1.89, 2.68, 2.88, 2.62], "O204–H246": [2.58, 2.61, 2.61, 2.55, 2.38, 2.56, 2.03]}}, "r²SCAN": {"distance_along_it_angstrom": [0.0, 0.92, 2.09, 3.12, 4.44, 5.55, 6.92], "uncorrected_energy_eV": [0.0, 0.14, 0.46, 2.11, 1.42, 0.89, 0.55], "lengths_angstrom": {"Zn44–O126": [2.06, 2.91, 3.61, 3.96, 4.25, 4.29, 4.21], "Zn44–Si157": [4.26, 3.94, 3.43, 2.97, 2.55, 2.53, 2.5], "Zn48–O126": [2.93, 2.1, 2.04, 2.02, 2.01, 2.01, 2.02], "O76–H246": [2.91, 2.91, 3.03, 2.77, 1.86, 0.99, 0.98], "Si157–H246": [1.48, 1.49, 1.5, 1.9, 2.71, 2.86, 2.62], "O204–H246": [2.59, 2.6, 2.57, 2.54, 2.45, 2.53, 2.02]}}}, "hydrogen's_vibrations_in_r²SCAN": {"moving_atoms_with_all_others_held": ["H246"], "harmonic_modes_per_cm": {"start": [810, 868, 2160], "top": ["1152i", 960, 1212], "end": [819, 1056, 3406]}, "zero_point_energy_to_add_eV": {"barrier": {"H": -0.103, "D": -0.073}, "reverse_barrier": {"H": -0.193, "D": -0.136}, "reaction_energy": {"H": 0.089, "D": 0.063}}}, "rates": {"about": "Estimates as (kT/h) exp(−barrier/kT), with any zero-point term above, and with no entropy or tunnelling. They are for atoms that already lie as at that end, so the supply of a reactant isn't in them. A barrier under 0.15 eV has none, nor has a path with no top between its ends, or an end that is held or that lies over a dip. The isotope ratio is from the harmonic partition functions of the modes above. An error of 0.1 eV is a factor of 18 at 125 °C, and of 6 at 400 °C.", "forward at 125 °C": {"log10_per_second": {"HSE06": -13.2, "HISS": -16.8, "r²SCAN": -13.2}, "spread_in_decades": 3.6, "rate_over_that_with_D_for_every_moving_H": 2.6}, "forward at 400 °C": {"log10_per_second": {"HSE06": -2.3, "HISS": -4.4, "r²SCAN": -2.3}, "spread_in_decades": 2.1, "rate_over_that_with_D_for_every_moving_H": 1.9}, "reverse at 125 °C": {"log10_per_second": {"HSE06": -4.5, "HISS": -5.8, "r²SCAN": -4.0}, "spread_in_decades": 1.8, "rate_over_that_with_D_for_every_moving_H": 5.4}, "reverse at 400 °C": {"log10_per_second": {"HSE06": 2.8, "HISS": 2.1, "r²SCAN": 3.1}, "spread_in_decades": 1.0, "rate_over_that_with_D_for_every_moving_H": 2.8}}, "electrons_in_HSE06": {"gap of amorphous InGaZnO₄, eV": 2.62, "start": {"iao_charges": {"H246": -0.22, "Si157": 1.56, "Zn44": 1.53, "In33": 1.29, "O204": -0.91}}, "top": {"iao_charges": {"H246": 0.14, "Si157": 1.2, "Zn44": 1.45, "In33": 1.23, "O204": -0.91}, "localised orbitals over the valence edge of amorphous InGaZnO₄": [{"eV": 0.44, "spin": "both", "filling": 1.0, "largest_shares": {"H246": 0.24, "Si157": 0.18, "O79": 0.12, "Zn44": 0.09}}]}, "end": {"iao_charges": {"H246": 0.39, "Si157": 1.05, "Zn44": 1.29, "In33": 1.21, "O204": -0.91}, "localised orbitals over the valence edge of amorphous InGaZnO₄": [{"eV": 0.36, "spin": "both", "filling": 1.0, "largest_shares": {"Si157": 0.28, "Zn44": 0.24, "O233": 0.1, "O177": 0.07}}]}}, "ends_in_HSE06": {"start": [{"atom": "H246", "bonds_angstrom": {"Si157": 1.481}}, {"atom": "Si157", "bonds_angstrom": {"H246": 1.481, "O177": 1.617, "O233": 1.632, "O204": 1.635}, "bond_angles_degrees": [104.3, 105.1, 105.8, 111.6, 113.8, 116.0]}, {"atom": "Zn44", "bonds_angstrom": {"O224": 1.838, "O106": 1.853, "O126": 2.054, "O234": 2.137}, "bond_angles_degrees": [88.0, 91.9, 94.4, 97.6, 110.4, 156.5]}, {"atom": "In33", "bonds_angstrom": {"O106": 2.053, "O78": 2.072, "O122": 2.109, "O79": 2.124, "O241": 2.156}}, {"atom": "O204", "bonds_angstrom": {"Si164": 1.627, "Si157": 1.635}, "bond_angles_degrees": [127.2]}], "end": [{"atom": "H246", "bonds_angstrom": {"O76": 0.974}}, {"atom": "Si157", "bonds_angstrom": {"O177": 1.614, "O233": 1.661, "O204": 1.69, "Zn44": 2.519}, "bond_angles_degrees": [98.8, 98.8, 100.0, 104.2, 117.6, 138.9]}, {"atom": "Zn44", "bonds_angstrom": {"O106": 1.987, "O224": 1.988, "O234": 2.195, "Si157": 2.519}, "bond_angles_degrees": [78.8, 87.9, 105.5, 111.3, 122.0, 136.5]}, {"atom": "In33", "bonds_angstrom": {"O106": 2.054, "O78": 2.074, "O122": 2.115, "O79": 2.15, "O241": 2.167}}, {"atom": "O204", "bonds_angstrom": {"Si164": 1.652, "Si157": 1.69}, "bond_angles_degrees": [136.2]}]}, "near_atoms_in_HSE06_angstrom": {"start": {"H246": [0.15, -0.71, 0.02], "O79": [-0.23, 1.86, -0.32], "Si157": [1.06, -1.65, 0.72], "O204": [1.83, -0.92, 1.97], "Si174": [-0.13, 2.31, 1.25], "In33": [-1.84, 0.99, -1.41], "O76": [2.39, 0.7, -1.27], "Zn44": [-2.39, -2.46, -1.7], "O233": [2.06, -2.21, -0.43], "O210": [0.55, 1.28, 2.25], "O177": [0.06, -2.73, 1.4], "O241": [-3.06, 0.58, 0.32], "Zn56": [2.3, -0.95, -2.16], "Si164": [1.17, 0.06, 3.09], "O122": [-0.54, 1.59, -2.96], "O106": [-2.19, -0.76, -2.41], "In24": [1.27, 2.35, -1.88], "O237": [0.01, -0.68, 3.92], "O224": [-2.11, -3.83, -0.51], "Zn58": [4.05, 1.48, -0.84], "O99": [2.94, 3.42, -0.78], "Si156": [-0.35, -3.89, 2.45], "O95": [2.23, 0.64, 4.15], "O180": [4.8, 0.93, 1.02], "In36": [3.67, -3.59, -0.18], "O90": [0.52, -5.1, -0.17], "O134": [4.31, -3.22, 1.67], "O126": [-4.11, -2.79, -2.78], "Zn48": [-5.02, -3.17, -5.55], "O63": [5.14, -3.74, -7.61]}, "top, those over 0.1 Å from the start": {"H246": [0.0, 0.0, 0.0], "O79": [-0.26, 1.21, -0.06], "Si157": [0.88, -1.56, 0.59], "O204": [1.63, -0.73, 1.81], "Si174": [-0.18, 2.2, 1.28], "O76": [2.36, 0.81, -1.33], "Zn44": [-1.31, -2.13, -1.37], "O233": [1.98, -2.11, -0.51], "O210": [0.48, 1.47, 2.52], "O241": [-3.15, 0.61, 0.25], "Zn56": [2.21, -0.86, -2.22], "In24": [1.49, 2.47, -2.2], "O224": [-2.19, -3.61, -0.56], "O95": [2.26, 0.53, 4.16], "In36": [3.58, -3.5, -0.22], "O134": [4.24, -3.14, 1.62], "O126": [-4.64, -2.89, -3.27], "Zn48": [-5.07, -3.14, -5.23], "O63": [5.0, -3.79, -7.79]}, "end, those over 0.1 Å from the start": {"H246": [2.09, 0.35, -0.18], "O79": [-0.18, 1.67, -0.28], "Si157": [0.73, -1.79, 0.46], "O204": [1.4, -0.6, 1.46], "Si174": [-0.24, 2.31, 1.23], "O76": [2.37, 0.59, -1.09], "Zn44": [-1.15, -2.05, -1.19], "O233": [2.0, -2.25, -0.51], "O210": [0.29, 1.43, 2.45], "O177": [0.25, -2.83, 1.6], "Zn56": [2.17, -1.1, -2.19], "Si164": [1.01, 0.08, 2.92], "O106": [-2.26, -0.84, -2.3], "In24": [1.22, 2.44, -1.85], "O237": [0.02, -0.83, 3.79], "O224": [-2.18, -3.63, -0.58], "Si156": [-0.41, -3.97, 2.53], "O95": [2.19, 0.52, 3.94], "O90": [0.44, -5.02, -0.1], "O126": [-4.65, -2.91, -3.26], "Zn48": [-5.03, -3.1, -5.23], "O63": [5.04, -3.77, -7.77]}}, "run_times": ["r²SCAN relaxation in our DFT code (245 atoms): 64 s on 16 vCPUs (AMD EPYC).", "r²SCAN single point with a search for lower states in our DFT code, 4 runs (245 atoms): 119 to 143 s each on 16 vCPUs (AMD EPYC).", "sketches of the reaction's routes from a model of springs: 5 s on 2 vCPUs (AMD EPYC).", "searches for saddles and their ends with a learned potential, and not DFT (245 atoms): 65 s on one shared H100.", "r²SCAN single point in our DFT code, 2 runs (245 atoms): 46 to 55 s each on 16 vCPUs (AMD EPYC).", "r²SCAN relaxation of a reaction's end in our DFT code, 6 runs (245 atoms): 41 to 133 s each on 16 vCPUs (AMD EPYC).", "r²SCAN elastic band in our DFT code, 2 runs (245 atoms): 692 to 1,367 s each on 16 vCPUs (AMD EPYC).", "HSE06 relaxation in our DFT code (245 atoms): 499 s on 16 vCPUs (AMD EPYC).", "HSE06 single point with a search for lower states in our DFT code, 3 runs (245 atoms): 36 to 38 s each on one H200.", "HSE06 relaxation of a reaction's end in our DFT code, 2 runs (245 atoms): 17 to 18 s each on one H200.", "HSE06 elastic band in our DFT code (245 atoms): 128 s on one H100.", "HSE06 single point with a search for lower states in our DFT code (245 atoms): 42 s on one H100.", "HISS single point with a search for lower states in our DFT code, 2 runs (245 atoms): 55 to 67 s each on one H100.", "HISS single point with a search for lower states in our DFT code, 2 runs (245 atoms): 61 to 63 s each on one H200.", "r²SCAN displacements of hydrogen in our DFT code, 3 runs (245 atoms): 142 to 244 s each on 16 vCPUs (AMD EPYC, Intel Xeon)."]}